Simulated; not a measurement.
{"formula": "Fe6Ni5Ir", "space_group": "Cmmm", "property": "Bader charges", "method": {"name": "r²SCAN, with Bader's analysis of the density", "program": "our DFT code", "known_error": "In our tests on over 100 crystals, our DFT code's and VASP's mean charges of an element differed by 0.01 e in the median, and by about 0.3 e at most, in perchlorates, where our DFT code's match a calculation with all the electrons."}, "notes": ["Sites are numbered by element in the order of the structure's list, and are given only where an element's atoms differ by 0.05 e or more.", "A Bader charge is not an oxidation state: in a salt it's usually smaller, and in an alloy it also counts how the atoms share the space.", "Our own script averages the atoms' charges, and gives any maximum of the density on a bond between two like atoms of a non-metal or metalloid to those atoms.", "Electrons between the atoms, as in an electride, count as an atom's unless the density has a maximum there.", "The values leave out spin–orbit coupling.", "The remaining notes are on the crystal's structure and ground state.", "r²SCAN puts the magnetic metals Cr, Fe and Co too low in energy beside many of their compounds, so one that has been made can seem unstable, most of all where that element is among its competing phases.", "r²SCAN can give a metal moments that are too large, or that the real one lacks, and can choose the wrong order."], "structure": {"cell": {"a": 3.631, "b": 10.815, "c": 7.08}, "sites": [["Fe", "4k", 0, 0, 0.242], ["Fe", "8n", 0, 0.3307, 0.2461], ["Ni", "2b", 0.5, 0, 0], ["Ni", "4i", 0, 0.1669, 0], ["Ni", "4j", 0, 0.1707, 0.5], ["Ir", "2c", 0.5, 0, 0.5]], "relaxed_in": "r²SCAN", "starting_structure": "a calculated one from the Alexandria database"}, "values": {"mean_charges_e": {"Fe": 0.4, "Ni": -0.27, "Ir": -1.03}, "charges_of_unlike_sites_e": {"Fe1": 0.44, "Fe2": 0.38, "Ni1": -0.31, "Ni2": -0.34, "Ni3": -0.18}, "mean_basin_volumes_Å3": {"Fe": 10.5, "Ni": 11.7, "Ir": 17.6}}, "ground_state": {"method": "r²SCAN", "program": "our DFT code", "energy_above_hull_meV_per_atom": 38, "magnetic_order": "ferromagnetic"}, "run_times": {"this_property": ["Our DFT code, r²SCAN single point with Bader charges (12 atoms, 750 k-points, spin-polarised): 68 s on 16 vCPUs (AMD EPYC)."]}}